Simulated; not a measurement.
{"formula": "CsRbZrF6", "space_group": "P-31c", "property": "spin–orbit splittings at the band edges", "method": {"name": "r²SCAN with spin–orbit coupling", "program": "dft", "known_error": "In our tests on 11 semiconductors with no atom heavier than tellurium, r²SCAN's split-off energies were typically 5% under the measured ones (in Carrier and Wei, arXiv:cond-mat/0403409), while its gaps are usually too narrow, and its spin splittings have had only one test against measurement (Sakano et al., arXiv:1205.3005)."}, "notes": ["The bands, and so the gap, were made self-consistent with spin–orbit coupling, with no atom moved.", "The crystal has an inversion, which with time reversal keeps every level twofold, so no band's spins are split.", "The remaining notes are on the crystal's structure and ground state.", "The gap of a halide in r²SCAN is typically 25 to 35% too narrow, by our tests."], "values": {"r²SCAN_gap_without_the_coupling_eV": 7.53, "r²SCAN_gap_with_the_coupling_eV": 7.52, "valence_top_at": "M", "conduction_bottom_at": "Γ", "valence_spin_splitting_meV": 0, "valence_spin_splitting_coefficient_α_eV_Å": 0, "conduction_spin_splitting_meV": 0, "conduction_spin_splitting_coefficient_α_eV_Å": 0}, "structure": {"cell": {"a": 6.77, "c": 10.513}, "sites": [["Cs", "2b", 0, 0, 0], ["Rb", "2c", "1/3", "2/3", 0.25], ["Zr", "2d", "2/3", "1/3", 0.25], ["F", "12i", 0.0837, 0.4211, 0.6431]], "relaxed_in": "r²SCAN", "starting_structure": "a calculated one from the Alexandria database"}, "ground_state": {"method": "r²SCAN", "program": "dft", "energy_above_hull_meV_per_atom": 43, "magnetic_order": "none"}, "notes_on_the_results": {"notes": ["Without the coupling, neither edge is a threefold level that lies clear of the other bands, so no split-off energy is given."]}, "run_times": {"this_property": ["r²SCAN+SOC single point with band energies (18 atoms, 24 k-points, with a search for the band edges over many further k-points): 21 s on 16 vCPUs (Intel Xeon)."]}}